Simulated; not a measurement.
{"formula": "Zn2CrV3O8", "space_group": "R-3", "property": "dielectric response", "method": {"name": "r²SCAN+U (U = 1 eV on Cr and 1 eV on V) finite displacements for the vibrations and the Born charges, by forces and Berry phases, and HSE06 perturbation theory for the electronic permittivity, at 0 K, in its magnetic order", "program": "dft", "known_error": "In our tests of this method on magnetic insulators in which HSE06 gave a value, most of them with a U, the electronic permittivity was typically 5% from the measured one (12 crystals, whose mean errors reached 10%), and the static one typically 7% (15, many measured at room temperature, whose mean errors reached 21%)."}, "notes": ["Perturbation theory here doesn't take r²SCAN with spin, so the electronic permittivity is HSE06's, on the same structure.", "The indices and the reflectance, at normal incidence, hold well below the gap and above the vibrations, and the polarisability is by Clausius and Mossotti's relation. A single permittivity is a mean over directions, and the single index and the reflectance follow from the mean electronic permittivity. The principal indices are listed lowest first, and the birefringence is their spread.", "Tensors have x along a and y in the plane of a and b, and a Born tensor is that of the atom at its site's listed position, with a row for each direction of the field. An element's sites are numbered in the structure's order.", "The listed frequencies are harmonic, at Γ and transverse, with each degenerate set given once. Stability away from Γ wasn't calculated.", "The remaining notes are on the crystal's structure and ground state.", "In our tests on oxides, the gap in r²SCAN with a U missed measured ones by 0.5 eV on average, and was about as often too wide as too narrow.", "r²SCAN+U can choose the wrong magnetic order, or give one to a crystal that really has none.", "With a U, an order of the d orbitals can distort a crystal far more than it really does."], "caution": "Some of these results are doubtful; see the notes after them.", "structure": {"cell": {"a": 5.936, "c": 14.521}, "sites": [["Zn", "6c", 0, 0, 0.3749], ["Cr", "3a", 0, 0, 0], ["V", "9d", 0.5, 0, 0.5], ["O", "6c", 0, 0, 0.2388], ["O", "18f", 0.0279, 0.5061, 0.7517]], "relaxed_in": "r²SCAN+U (U = 1 eV on Cr and 1 eV on V)", "starting_structure": "a guess, made by putting other elements into another crystal's structure, and relaxing or resizing it with learned potentials"}, "values": {"static_permittivity": 11.2, "electronic_permittivity": 4.5, "ionic_permittivity": 6.69, "refractive_index": 2.12, "principal_refractive_indices": [2.094, 2.134, 2.134], "birefringence": 0.04, "reflectance_below_the_gap": 0.129, "electronic_polarisability_Å3_per_formula_unit": 19.0, "static_permittivity_tensor": [[11.7, 0, 0], [0, 11.7, 0], [0, 0, 10.1]], "electronic_permittivity_tensor": [[4.55, 0, 0], [0, 4.55, 0], [0, 0, 4.39]], "born_charges_e": [{"site": "Zn", "mean": 2.31, "tensor": [[2.33, 0.02, 0], [-0.02, 2.33, 0], [0, 0, 2.28]]}, {"site": "Cr", "mean": 3.05, "tensor": [[2.47, -0.04, 0], [0.04, 2.47, 0], [0, 0, 4.2]]}, {"site": "V", "mean": 3.21, "tensor": [[2.54, -0.79, 0.32], [-1.22, 4.29, -0.37], [0.46, -0.41, 2.8]]}, {"site": "O1", "mean": -2.19, "tensor": [[-2.26, -0.4, 0], [0.4, -2.26, 0], [0, 0, -2.07]]}, {"site": "O2", "mean": -2.15, "tensor": [[-2.13, 0.09, 0.11], [0.03, -2.15, -0.11], [-0.1, 0.13, -2.17]]}], "infrared_active_frequencies_cm-1": [166, 170, 189, 191, 268, 335, 343, 408, 422, 424, 448, 476, 478, 599, 603, 648], "permittivity_that_each_adds": [0.32, 0.9, 0.04, 0.06, 0.31, 0.08, 0.49, 0.04, 0.0, 1.07, 1.3, 1.24, 0.28, 0.16, 0.4, 0.0], "other_optical_frequencies_cm-1": [181, 182, 375, 378, 431, 490, 491, 588, 591, 682], "highest_polar_longitudinal_frequency_cm-1": 712}, "ground_state": {"method": "r²SCAN+U", "program": "dft", "energy_above_hull_meV_per_atom": 2, "magnetic_order": "ferrimagnetic"}, "notes_on_the_results": {"notes": ["Of the 6.69 that the ions add to the mean permittivity, 1.30 comes from the vibration at 448 cm⁻¹ (kinetic energy 74% O and 17% V), 1.24 from that at 476 cm⁻¹ (65% O, 20% V and 15% Cr) and 1.07 from that at 424 cm⁻¹ (75% O and 24% V). The lowest vibration that adds 0.1 or more is at 166 cm⁻¹ (50% Zn, 24% Cr and 16% O), and adds 0.32. The polar vibrations' mean frequency, weighted by what each adds and taken over inverse squares, is 297 cm⁻¹.", "The lowest optical vibration's kinetic energy is 50% Zn, 24% Cr and 16% O, and the highest one's 100% O.", "Where the gap without exact exchange is narrow or closed, as it is here, HSE06's electronic permittivity can be far off.", "The structure's symmetry forbids piezoelectricity.", "For comparison, the crystal was relaxed again and calculated wholly in PBEsol, with a U of 2.8 eV on Cr and 2.4 eV on V. Its volume there is 0.7% smaller. Its gap on the k-mesh is then 1.19 eV. That gives a mean electronic permittivity of 5.80 and a static one of 12.4, with the lowest vibration at 161 cm⁻¹. That relaxation, and any run in PBEsol with phonons or Berry phases, count in this record's times, but not in its values.", "The remaining notes are on the crystal's structure and ground state.", "The crystal's structure is within 0.1 Å of space group R-3m.", "The crystal's relaxation began in space group R-3m with 14 atoms in the primitive cell, and didn't keep that symmetry."]}, "run_times": {"this_property": ["r²SCAN+U finite-difference Γ-point phonons with their ground state (14 atoms, 162 k-points, spin-polarised): 4.7 min on 16 vCPUs (AMD EPYC).", "r²SCAN+U single point with Berry-phase polarisation, 15 runs (14 atoms, 7×7×7 k-mesh, spin-polarised): 9 s to 1.9 min each on 16 vCPUs, summing to 12 min.", "HSE06 single point (14 atoms, 4×4×4 k-mesh, spin-polarised): 2.5 min on 16 vCPUs (Intel Xeon).", "HSE06 DFPT permittivity and Born charges with their ground state (14 atoms, 4×4×4 k-mesh, further k-points of its own for the field's response, spin-polarised): 3.5 min on 32 vCPUs (AMD EPYC).", "PBEsol+U single point, 4 runs (14 atoms, spin-polarised): from 5 s (50 k-points, light settings) to 13 s (4×4×4 k-mesh) on 4 vCPUs (AMD EPYC), summing to 36 s.", "PBEsol+U search for the lowest filling of the orbitals, 2 runs (14 atoms, 16 k-points, spin-polarised, light settings): 5 to 46 s each on 4 vCPUs (AMD EPYC).", "PBEsol+U relaxation (14 atoms, 4×4×4 k-mesh, spin-polarised, 7 steps): 26 s on 4 vCPUs (AMD EPYC).", "PBEsol+U relaxation (14 atoms, 7×7×7 k-mesh, spin-polarised, 2 steps): 12 s on 16 vCPUs (AMD EPYC).", "PBEsol+U single point with band energies, 3 runs (14 atoms, 7×7×7 k-mesh, spin-polarised): from 8 s (bands at 30 k-points) to 15 s (bands at 83 k-points) on 16 vCPUs (AMD EPYC), summing to 33 s.", "PBEsol+U DFPT Γ-point phonons, permittivity and Born charges with their ground state (14 atoms, 162 k-points, further k-points of its own for the field's response, spin-polarised): 2.0 min on 16 vCPUs (AMD EPYC).", "Together these used 7.8 vCPU-hours."]}}